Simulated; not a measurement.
{"formula": "HoYNBr3", "space_group": "C2/m", "property": "relaxed structure and formation energy", "method": {"name": "r²SCAN+rVV10", "program": "our DFT code", "known_error": "On layered crystals in our tests, it missed measured formation enthalpies by 0.08 eV per atom and volumes by 1.9% on average. Its competing phases and elements may have used any of our builds. Put on one zero, their energies agreed within 0.13 meV per atom in nine of ten, but about one magnetic run in fifty ended in another state."}, "notes": ["A learned potential took the relaxation's first steps, and DFT finished it. No distortion of lower symmetry was looked for, except any that an order of spins or orbitals brings, so the crystal may be unstable against one.", "The hull is built from a list of measured and predicted phases of these elements, in the same method. Most of those were relaxed by a learned potential and then loosely by DFT, which in a few left the potential's cell as it was.", "A label such as Br1 counts that element's sites, in the structure's order.", "Our list of phases has no other structure of this formula, so none was compared.", "Ho is calculated as trivalent, with its 4f electrons held in the core, so their moment and levels are left out. Its PAW file is pslibrary's, regenerated with an added f projector that was set by agreement with VASP.", "Holding 4f in the core leaves false steps in formation energy from one lanthanide to the next. The energy above the hull mostly cancels these steps. A frozen 4f shell overstates the lanthanides' contraction. In our r²SCAN tests against measured cells, insulators' volumes were typically 2% too large with Pr or Nd and 1 to 2% too small with Dy to Tm, against 0.5% too large with Y, La or Lu.", "The gap in r²SCAN+rVV10 is usually too narrow, but the 4f levels that are left out, above all Pr's and Tb's, can really lie inside a wide gap, and make the real one narrower still."], "values": {"formation_energy_eV_per_atom": -2.138, "energy_above_hull_meV_per_atom": 3, "band_gap_eV": 2.13, "gap_is_direct": false, "least_direct_gap_eV": 2.56, "density_g_per_cm3": 5.56, "volume_Å3_per_atom": 25.25, "magnetic_order_without_4f_moments": "none", "dimensions_of_bonding": 2, "is_polar": false, "nearest_neighbours_Å": {"Ho–N": 2.21, "Y–N": 2.3, "Ho–Br": 2.86, "Y–Br": 2.93}, "neighbours": {"Ho": "2 N at 2.21 and 2.23 Å (84° apart), 5 Br (2 at 2.86, 2 at 2.87 and 1 at 3.78 Å), 1 Ho at 3.31 Å and 4 Y (2 at 3.71 and 2 at 3.77 Å)", "Y": "2 N at 2.30 Å (113° apart) and 5 Br (1 at 2.93, 2 at 2.96 and 2 at 3.00 Å)", "N": "2 Ho at 2.21 and 2.23 Å and 2 Y at 2.30 Å", "Br1": "3 Y (1 at 2.96 and 2 at 3.00 Å)", "Br2": "3 Ho (2 at 2.86 and 1 at 3.78 Å) and 1 Y at 2.96 Å", "Br3": "2 Ho at 2.87 Å and 1 Y at 2.93 Å"}, "shortest_distances_of_other_pairs_Å": {"Y–Y": 3.84}, "lowest_mixture_of_other_formulas": [{"formula": "Ho2NBr3", "space_group": "P-1", "share_of_atoms": 0.5, "formation_energy_eV_per_atom": -2.148, "structure_is_by_analogy": true}, {"formula": "Y2NBr3", "space_group": "P-1", "share_of_atoms": 0.5, "formation_energy_eV_per_atom": -2.134, "structure_is_by_analogy": true}], "energy_above_that_mixture_meV_per_atom": 3}, "structure": {"cell": {"a": 16.848, "b": 3.838, "c": 10.984, "beta": 121.42}, "sites": [["Ho", "4i", 0.0803, 0, 0.4561], ["Y", "4i", 0.3663, 0, 0.214], ["N", "4i", 0.0734, 0, 0.6532], ["Br", "4i", 0.1626, 0, 0.0151], ["Br", "4i", 0.2764, 0, 0.3841], ["Br", "4i", 0.4509, 0, 0.7584]], "relaxed_in": "r²SCAN+rVV10", "before_relaxation": {"source": "a calculated one from the Open Quantum Materials Database", "space_group": "C2/m", "cell": {"a": 18.677, "b": 3.862, "c": 11.74, "beta": 126.02}, "sites": [["Ho", "4i", 0.0725, 0, 0.4616], ["Y", "4i", 0.3644, 0, 0.2152], ["N", "4i", 0.074, 0, 0.6523], ["Br", "4i", 0.1702, 0, 0.0103], ["Br", "4i", 0.2882, 0, 0.3815], ["Br", "4i", 0.4646, 0, 0.749]]}}, "notes_on_the_results": {"notes": ["Through its 2 N and 5 Br, Ho shares edges with 5 Ho and 4 Y, and a corner with 1 Y. Through its 2 N and 5 Br, Y shares edges with 4 Ho and 4 Y, and a corner with 1 Ho.", "The strongest bonds, judged by their lengths, form layers, and the shortest contact between those is Br–Br at 3.65 Å.", "The formation energy is relative to hcp Ho (taken without spin, though weak 5d moments would lower that metal by about 20 meV per atom in r²SCAN with 4f frozen), hcp Y (ferromagnetic in r²SCAN+rVV10, unlike the real metal; the moments lower that metal by about 40 meV per Y atom), N₂ molecules and solid Br₂.", "No moments survive from a start with parallel spins.", "The band gap is indirect, from the zone-boundary point k = (0.5, 0.5, 0) to the zone-boundary point k = (1, 0, 0). The least direct gap lies at a point near k = (0.81, 0, −0.13). Here k is in the reciprocal axes of the conventional cell."]}, "run_times": {"relaxation_and_ground_state": ["The learned potential PET-OMat, first guess at the structure, which DFT may not use (12 atoms): 14 s on 4 vCPUs (AMD EPYC).", "Our DFT code, r²SCAN+rVV10 single point (12 atoms, 24 k-points, spin-polarised): 20 s on 4 vCPUs (Intel Xeon).", "Our DFT code, r²SCAN+rVV10 relaxation, 3 runs (12 atoms): from 9 s (36 k-points, 2 steps) to 21 s (24 k-points, 9 steps) on 16 vCPUs (Intel Xeon), summing to 43 s.", "Our DFT code, r²SCAN+rVV10 single point with band energies (12 atoms, 36 k-points, bands at 60 k-points): 14 s on 16 vCPUs (Intel Xeon).", "Our DFT code, r²SCAN+rVV10 single point with band energies, 3 runs (12 atoms, 36 k-points): from 16 s (bands at 11 k-points) to 35 s (bands at 22 k-points) on 4 vCPUs (Intel Xeon), summing to 78 s.", "Together these used 23 vCPU-minutes."]}}